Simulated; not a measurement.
{"property": "capture of carriers at a defect's level", "host": "wurtzite GaN", "formula": "GaN", "space_group": "P6_3mc", "defect": "O on a site of N next to Si on a site of Ga", "symbol": "O_N–Si_Ga", "level": "(+1/0)", "series": ["Capture at the levels of O_N–Si_Ga in wurtzite GaN", "Capture at the (+1/0) level of O_N in wurtzite GaN, alone and with a neighbouring defect", "Capture at the (+1/0) level of Si_Ga in wurtzite GaN, alone and with a neighbouring defect"], "method": "Every value is calculated by DFT, and not measured, in our plane-wave PAW DFT code. Each is under its method's name: the screened hybrid HSE06; DD-r²SCAN, which is r²SCAN with a share of 1/ε∞ = 0.184 of unscreened exact exchange; the middle-range hybrid HISS; or plain r²SCAN, whose gap is too narrow. The cell has 156 sites, on r²SCAN's lattice, with one mean-value k-point and smooth cutoffs centred on 510 eV (HSE06 and HISS) and 540 eV (DD-r²SCAN and r²SCAN). Each charge's start came from a search of many sites, shapes and spins in r²SCAN and HSE06, on an earlier build. HSE06 relaxed those starts. To find two states that a downhill path joins, one charge's structure is then given the other charge and relaxed. Each method relaxed both states at those spins, and followed each along the line through the minima, with closed shells kept unpolarised. Lower electronic states were searched for at both minima's structures, and not at the other points. The points take a looser SCF tolerance than the default, which moved a test's energy by under 0.2 meV. Where the carrier leaves its orbital on the defect, the difference of the two curves is extended as a straight line. Levels have Kumagai and Oba's correction (Phys. Rev. B 89, 195205), and count from that method's own band edges. The ions beyond the cell are added, as a second vibration that a point charge displaces, to the relaxation energies, Huang–Rhys factors, light, barriers and cross-sections. Cross-sections follow Alkauskas, Yan and Van de Walle (Phys. Rev. B 90, 075202), on each method's anharmonic curves. All take HSE06's electron–phonon coupling with the bands within 26 meV of the edge, uncorrected for the cell's charge, and a point charge's Sommerfeld factor at HSE06's harmonic mean mass. That analysis is by our own code. There is no spin–orbit coupling, dispersion term, vibrational entropy or narrowing of the gap by vibrations.", "lab_check": {"result": "This kind missed most of the marks that were set before it was compared with measurements. Only its levels passed. The figures are HSE06's, mostly for Si, Ge and GaN, and no gate oxide or silicon nitride was checked.", "levels": "Passed in HSE06 and DD-r²SCAN, and missed in the other two. 55 of 57 were found, and missed by 0.13 eV on average (10% of the gap), and by up to 0.67. DD-r²SCAN's missed by 0.13, HISS's by 0.18 and r²SCAN's by 0.28. Differences within a host missed by 0.14 eV, which is 90% of their mean size, though those over 0.2 eV had the right sign in 93% of pairs. The only three in oxides (Ga₂O₃ and ZnO) were all about 0.4 eV too shallow (34 to 71% of their depth). HSE06's gaps of GaN and AlN are 8% too narrow, and the other hybrids' 5 to 16% too wide. Oxides' gaps may be further off.", "relaxation_energies": "Missed. 20 were too large by 0.17 eV on average (53% of the measured mean), as an offset and not a factor, and the other hybrids' were larger still. In GaN about 0.07 eV of that comes from how the measured ones are defined. Changes within a host were good to 28%, and those over 0.1 eV had the right sign in 96% of pairs. Ten phonon energies were 37% too low, largely as they leave out the ions beyond the cell.", "light": "Missed. All 16 energies were too low, by 0.45 eV on average (17%; DD-r²SCAN's missed by 12% and HISS's by 11%) and by up to 1.3 in ZnO, though changes over 0.2 eV within a host all had the right sign. Ten widths in GaN were within 11% on average, but their order was unreliable.", "cross_sections": "Missed badly. 30 of 44 got a value. The 16 that release under three times their relaxation energy were off by a median factor of 10, and by up to 10⁵. The other 14 were off by a median factor of about 6,000, and by up to 10¹⁰ or more, nearly all too low, as were all 7 at attractive centres.", "barriers": "Missed. The cross-sections' own had a value for only 11, which missed by 0.02 eV on average, or as much as their size. Of the 16 classical barriers on the curves, 8 were under 0.1 eV, and the rest were 0.12 to 2.3 eV. So a high barrier or a small cross-section here doesn't show that the real capture is slow."}, "known_error": "A random sample, of 69 levels of 25 defects, was repeated in HSE06 in a cell about twice as large, at one k-point. In gaps over 2 eV the levels moved by 0.3% of the gap on average, the relaxation energies by 1.5% of their mean and the barriers by 5% of theirs. In narrower gaps those were 1.3%, 7% and 27%, the last mostly in a few cases. Cross-sections typically moved under twofold, but at worst by over 10⁵ (in Ge). By the later, fuller set of those repeats, about one in nine distances between the minima, and one in seven Huang–Rhys factors, moved by 10% or more. Searching 26 crossings in all coordinates changed their barriers by about 20% of their mean, and lowered 5 by over 0.1 eV. In a small cell, VASP's HSE06 repeated 172 sums of the two relaxation energies to 0.3% of their mean in the wider gaps, and to 0.5% in the narrower. In one more it ended in another electronic state, and was 55% higher. A barrier that rests on an extended curve is rough. Searching 61 defects again, with three times the random moves, found a lower state at 7 of their 183 stable charges (4%).", "definitions": "Q is the mass-weighted distance along the straight line from the higher charge's minimum (x = 0) to the lower's (x = 1). A charge's relaxation energy is its energy at the other's structure above its own minimum. Its phonon energy is from the cell's curvature along Q about that minimum, and its Huang–Rhys factor counts the phonons in its relaxation. A barrier on the curves is the least classical energy at which the two states meet, with the carrier at its band's edge. Tunnelling or a crossing off the line can make a real activation energy far lower, and a repulsive centre's field adds to it. Marcus's is (released − λ)²/4λ, for the mean relaxation energy λ, where the two are within twofold. A capture is inverted if it releases more than the final charge's relaxation energy. Light's energies are vertical ones, between the level and that band's edge. They're given where they lie in the gap and both charges keep the carrier on the defect, and don't show that it glows. A width is at half height, for a Gaussian. It takes one vibration along the line for all those in the cell, and so is narrower than they would give wherever soft and stiff ones both take part. A cross-section is for direct capture by many phonons alone, into one final structure, and is the coefficient over √(3kT/m), with the density-of-states mass. It leaves out capture through excited or hydrogen-like states, other vibrations, Auger capture and light, so a real one can be far larger. The carrier is taken to be in its band, though many oxides trap holes by themselves. A host's atom between the sites, with an empty site beside it, has sometimes just swung aside by about 1 Å, with its bonds whole. A small v is a vacancy.", "notes_with_values_in_HSE06_unless_they_name_another_method": ["Some of these results are doubtful; see the notes after them."], "band_gap_eV": {"HSE06": 3.21, "DD-r²SCAN": 3.69, "HISS": 4.06, "r²SCAN": 2.36}, "level_above_valence_band_eV": {"HSE06": 3.05, "DD-r²SCAN": 3.32, "HISS": 3.54}, "distance_between_the_minima_u½Å": {"HSE06": 3.98, "DD-r²SCAN": 4.1, "HISS": 4.32}, "longest_move_of_an_atom_Å": {"HSE06": 0.39, "DD-r²SCAN": 0.33, "HISS": 0.33}, "part_of_each_relaxation_energy_from_ions_beyond_the_cell_eV": 0.14, "states": [{"charge": 1, "net_spin_μB": 1, "structure_in_HSE06": "One O lies 0.51 Å from a 4-fold site of N, with 1 Si at 1.68 Å and 3 Ga at 2.04 to 2.46 Å. One Si lies on a 4-fold site of Ga, with 1 O at 1.68 Å and 3 N at 1.76 to 1.77 Å. Those two atoms are 1.68 Å apart.", "relaxation_energy_eV": {"HSE06": 1.15, "DD-r²SCAN": 1.2, "HISS": 1.33}, "phonon_energy_meV": {"HSE06": 18, "DD-r²SCAN": 21, "HISS": 22}, "Huang_Rhys_factor": {"HSE06": 57.0, "DD-r²SCAN": 52.0, "HISS": 56.0}}, {"charge": 0, "net_spin_μB": 0, "structure_in_HSE06": "One O lies 0.87 Å from a 4-fold site of N, with 1 Si at 1.62 Å, 2 Ga at 1.94 to 2.11 Å and 1 N at 2.53 Å. One Si lies on a 4-fold site of Ga, with 1 O at 1.62 Å and 3 N at 1.76 to 1.78 Å. Those two atoms are 1.62 Å apart.", "relaxation_is_a_rough_one_from_an_extended_curve_in": "HSE06 and DD-r²SCAN", "relaxation_energy_eV": {"HSE06": 0.69, "DD-r²SCAN": 0.76, "HISS": 0.87}, "phonon_energy_meV": {"HSE06": 25, "DD-r²SCAN": 25, "HISS": 26}, "Huang_Rhys_factor": {"HSE06": 23.0, "DD-r²SCAN": 27.0, "HISS": 30.0}}], "electron_capture": {"reaction": "O_N–Si_Ga(+1) + e⁻ → O_N–Si_Ga(0)", "centre": "attractive", "energy_released_eV": {"HSE06": 0.16, "DD-r²SCAN": 0.37, "HISS": 0.52}, "barrier_on_the_curves_eV": {"DD-r²SCAN": 0.08, "HISS": 0.07}, "Marcus's_barrier_eV": {"HSE06": 0.16, "DD-r²SCAN": 0.09, "HISS": 0.08}, "absorbed_light_that_frees_the_carrier_eV": {"HSE06": 1.32, "DD-r²SCAN": 1.57, "HISS": 1.86}, "doubts_on_the_cross_section": "An attractive centre often captures much faster through its hydrogen-like states. A value over 2.1e-13 cm² passes what s-wave scattering allows at 300 K, so it only shows that the capture is very fast.", "direct_multiphonon_cross_section_at_300_K_cm²": {"HSE06": 1e-14, "DD-r²SCAN": 3.5e-13, "HISS": 5e-13}, "its_range_among_the_hybrids_in_decades": 1.7, "in_HSE06": {"coupling_eV_per_u½Å": 0.2, "coupling_taken_at": "O_N–Si_Ga(0)", "Sommerfeld_factor_at_300_K": 7.4, "coefficient_at_300_K_cm³_per_s": 2.6e-07, "cross_section_cm²": {"150 K": 3.6e-16, "450 K": 3.2e-14}, "its_activation_energy_near_300_K_eV": 0.09}}, "hole_capture": {"reaction": "O_N–Si_Ga(0) + h⁺ → O_N–Si_Ga(+1)", "centre": "neutral", "energy_released_eV": {"HSE06": 3.05, "DD-r²SCAN": 3.32, "HISS": 3.54}, "Marcus's_barrier_eV": {"HSE06": 1.23, "DD-r²SCAN": 1.4, "HISS": 1.34}, "emitted_light_eV": {"HSE06": 1.9, "DD-r²SCAN": 2.12, "HISS": 2.2}, "its_width_at_0_K_eV": {"HSE06": 0.47, "DD-r²SCAN": 0.47, "HISS": 0.49}, "direct_multiphonon_cross_section_at_300_K_cm²": {"HSE06": 1.5e-24, "DD-r²SCAN": "under 1e-24", "HISS": "under 1e-24"}, "in_HSE06": {"coupling_eV_per_u½Å": 0.018, "coupling_taken_at": "O_N–Si_Ga(0)", "Sommerfeld_factor_at_300_K": 1.0, "coefficient_at_300_K_cm³_per_s": 1.5e-17, "cross_section_cm²": {"150 K": "under 1e-24", "450 K": 4.8e-23}}}, "agreement_between_methods": {"the_level_lies": {"in the gap's upper half": "HSE06, DD-r²SCAN and HISS"}, "the_lower_barrier_on_the_curves_is": {"the electron's": "HSE06, DD-r²SCAN and HISS"}, "the_electron's_capture_is": {"not inverted": "HSE06, DD-r²SCAN and HISS"}, "the_hole's_capture_is": {"inverted": "HSE06, DD-r²SCAN and HISS"}, "range_of_λ_among_the_hybrids_as_percent_of_its_mean": 18}, "atoms_in_HSE06": {"orbital_that_takes_the_carrier": "By Löwdin's projections at x = 0.5 and one k-point, which can make like atoms differ, it has 27% on Ga3 (mostly p), 10% on Ga2 (mostly p), 10% on O1 (mostly p) and 7% on N8 (mostly p), and 11% on the half of the atoms that is furthest from the defect.", "columns": "atom | place at x = 0, in Å from the defect's middle | move to x = 1, in Å | moments at x = 0 and 1, in μB | Bader charges likewise", "nearest_atoms": ["O1 | 0.00 0.11 0.83 | -0.16 0.30 -0.20 | 0.11 0.00 | -1.57 -1.58", "Si1 | 0.00 -0.11 -0.83 | -0.05 0.05 -0.08 | 0.02 0.00 | 3.16 3.16", "N1 | 1.48 0.69 -1.35 | 0.00 0.00 -0.04 | 0.01 0.00 | -1.94 -1.93", "N2 | -1.48 0.69 -1.36 | -0.06 0.02 -0.11 | 0.01 0.00 | -1.94 -1.92", "N3 | 0.00 -1.82 -1.29 | 0.00 0.03 -0.01 | 0.00 0.00 | -1.94 -1.93", "Ga1 | -1.63 0.76 1.89 | 0.00 0.03 -0.03 | 0.06 0.00 | 1.68 1.71", "Ga2 | 1.63 0.76 1.89 | -0.14 -0.24 0.04 | 0.06 0.00 | 1.67 1.44", "Ga3 | 0.01 -2.06 1.99 | 0.15 0.19 0.04 | 0.25 0.00 | 1.36 1.00", "N4 | 1.60 2.58 1.25 | -0.01 -0.09 0.04 | 0.00 0.00 | -1.68 -1.66", "N5 | 1.59 0.74 3.83 | 0.02 0.01 0.08 | 0.03 0.00 | -1.68 -1.68", "N6 | -1.58 -2.94 1.26 | 0.07 0.07 0.03 | 0.04 0.00 | -1.68 -1.67", "N7 | 1.59 -2.94 1.26 | 0.04 -0.04 0.00 | 0.04 0.00 | -1.68 -1.68", "N8 | 0.01 -2.07 3.94 | 0.00 -0.02 0.06 | 0.08 0.00 | -1.68 -1.70"]}, "curves_in_HSE06": {"columns": "x | Q in u½Å | the cell's energy in eV above its own minimum, of O_N–Si_Ga(+1) | of O_N–Si_Ga(0). Brackets mark a point that the curve leaves out, as one charge's electrons are changing their state there or before it, and a dash one that wasn't obtained.", "points": ["-1.66 | -6.62 | 2.602 | –", "-1.11 | -4.43 | 0.888 | (1.421)", "-0.42 | -1.65 | 0.087 | (0.590)", "0.00 | 0.00 | 0.000 | (0.464)", "0.25 | 1.00 | 0.047 | 0.359", "0.50 | 1.99 | 0.214 | 0.210", "0.75 | 2.99 | 0.528 | 0.065", "1.00 | 3.98 | 1.010 | 0.000", "1.39 | 5.52 | 2.115 | 0.215", "1.63 | 6.48 | 3.054 | 0.628", "1.90 | 7.57 | 4.356 | 1.432", "2.17 | 8.63 | (5.852) | 2.643"]}, "host_crystal": {"primitive_cell_Å": ["3.1839 0.0000 0.0000", "-1.5920 2.7574 0.0000", "0.0000 0.0000 5.1846"], "supercell_matrix": [[3, -1, 1], [-2, -3, 2], [1, -2, -2]], "nearest_image_Å": 12.6, "means_over_directions_in_r²SCAN": {"optical_permittivity": 5.43, "static_permittivity": 9.95, "mean_longitudinal_optical_phonon_meV": 91}, "masses_of_one_band_and_valley_in_HSE06": {"electron": {"density_of_states": 0.2, "harmonic_mean": 0.2}, "hole": {"density_of_states": 1.4, "harmonic_mean": 0.51}}}, "notes_on_the_results": {"notes_with_values_in_HSE06_unless_they_name_another_method": ["O_N–Si_Ga(+1) is never the lowest charge (a negative U), by at least 0.12 eV: +2 and 0 are equal at 3.17 eV from the valence band's edge.", "In the search for starts this pair at +1 and 0 lay above its separated parts at every Fermi level, so there it isn't bound, and would last only while they can't move.", "In r²SCAN a carrier spread over the cell on relaxing, so there are no values."]}, "run_times": ["HSE06 relaxation and search for lower electronic states in our DFT code, 3 runs (156 atoms): 24 to 30 s each on one H100.", "HSE06 in our DFT code: both charges' relaxations, the points of both curves, and the searches for lower electronic states (156 atoms): 193 s on one H100.", "HSE06 relaxation of the perfect supercell, and band edges in the primitive cell, in our DFT code (156 atoms): 16 s on one H200.", "HSE06 electron–phonon couplings with the band edges in our DFT code (156 atoms): 137 s on one H100.", "DD-r²SCAN in our DFT code: both charges' relaxations, the points of both curves, and the searches for lower electronic states (156 atoms): 294 s on one H100.", "DD-r²SCAN relaxation of the perfect supercell, and band edges in the primitive cell, in our DFT code (156 atoms): 14 s on one H200.", "HISS in our DFT code: both charges' relaxations, the points of both curves, and the searches for lower electronic states (156 atoms): 248 s on one H100.", "HISS relaxation of the perfect supercell, and band edges in the primitive cell, in our DFT code (156 atoms): 27 s on one H200.", "r²SCAN in our DFT code: both charges' relaxations, the points of both curves, and the searches for lower electronic states (156 atoms): 1,109 s on 32 vCPUs (AMD EPYC 9755).", "r²SCAN relaxation of the perfect supercell, and band edges in the primitive cell, in our DFT code (156 atoms): 72 s on 32 vCPUs (Intel Xeon)."]}